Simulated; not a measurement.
{"formula": "Ca3Ag2Ge", "space_group": "P-3m1", "property": "orbital make-up of the electronic states", "method": {"name": "r²SCAN, with Löwdin's projections of the states", "program": "our DFT code", "known_error": "In our tests on 61 crystals, our DFT code and VASP agreed within 0.05 eV on a centre and 1 point on a share nine times in ten, but another choice of orbitals often changes a share by 10 to 60% of itself, and typically moves a centre by 0.1 eV, or by 0.3 for an early metal's d and 0.7 for a metal's p."}, "notes": ["Our DFT code projects the states on free atoms' orbitals, made orthogonal by Löwdin's method, and our own script averages over energy, so counts and shares are approximate.", "A shell's centre is the mean energy of the middle 80% of its filled states, over all its element's atoms, and its marks are the means around their 10% and 90% points. Its count includes its share of the bonds, so a formally empty shell has one too.", "Energies are from the Fermi level, and states are counted down to −12 eV, or −17 for Ge 4s and Ge 4p. A shell may have gaps between its marks, so its centre is a mean and needn't be a level. Weight in a distant band can pull a mark far out, and the centre too.", "Densities of states are of both spins, and are converged to about 5%, except beside narrow peaks and in dips. Those at the Fermi level are averaged over about 0.1 eV, so beside a steep edge they take in its tail.", "The rest of the states lies in shells that aren't named, such as most elements' outer s, or in no orbital, as between the atoms. Most metals' empty p shells aren't projected on, so their neighbours' counts and shares take in part of that weight.", "The empty d shell of Ca is projected on for the shares, and not for the counts.", "The d shell of Ca is wide enough to take in part of the neighbours' states, so its weight at the Fermi level can be too high."], "structure": {"cell": {"a": 5.15, "c": 12.686}, "sites": [["Ca", "2c", 0, 0, 0.2443], ["Ca", "2d", "1/3", "2/3", 0.0815], ["Ca", "2d", "1/3", "2/3", 0.5881], ["Ag", "1a", 0, 0, 0], ["Ag", "1b", 0, 0, 0.5], ["Ag", "2d", "1/3", "2/3", 0.3366], ["Ge", "2d", "1/3", "2/3", 0.831]], "relaxed_in": "r²SCAN", "starting_structure": "a calculated one from the Alexandria database"}, "values": {"filled_shells": {"Ag 4d": {"electrons_per_atom": 9.9, "centre_eV": -5.05, "lower_mark_eV": -5.3, "upper_mark_eV": -4.8}, "Ge 4s": {"electrons_per_atom": 1.7, "centre_eV": -8.03, "lower_mark_eV": -8.4, "upper_mark_eV": -5.3}, "Ge 4p": {"electrons_per_atom": 4.1, "centre_eV": -1.61, "lower_mark_eV": -3.7, "upper_mark_eV": -0.7}}, "states_at_the_fermi_level_per_eV_per_atom": 0.33, "mean_states_per_eV_per_atom_in_ranges_from_the_fermi_level": {"−1.5 to 0 eV": 0.5, "−0.3 to 0 eV": 0.2, "0 to 0.3 eV": 0.38, "0 to 1.5 eV": 0.43}, "shares_at_the_fermi_level_percent": {"Ca 3d": 47, "Ge 4p": 12, "Ag 4d": 2, "Ge 4s": 2, "the rest": 37}, "states_at_the_fermi_level_per_eV_per_atom_of_its_element": {"Ca 3d": 0.31, "Ag 4d": 0.022, "Ge 4s": 0.032, "Ge 4p": 0.23}}, "ground_state": {"method": "r²SCAN", "program": "our DFT code", "energy_above_hull_meV_per_atom": 49, "magnetic_order": "none"}, "notes_on_the_results": {"notes": ["Within 1.5 eV of the Fermi level the density of states, per eV and atom and averaged over about 0.1 eV, is highest (0.85) at −1.30 eV. It stays above half of that from −1.63 to −0.68 eV, which reaches beyond those 1.5 eV. Within 1.5 eV of the Fermi level it is lowest (0.17) at −0.20 eV."]}, "run_times": {"this_property": ["Our DFT code, r²SCAN single point with density of states, 2 runs (12 atoms, 192 k-points, 1,350-point k-mesh for the density of states): 26 to 27 s each on 16 vCPUs (AMD EPYC).", "Of these, the runs added for the analysis of the shells (methods run: r²SCAN) used 6.9 vCPU-minutes.", "Of these, the runs added for the analysis of the Fermi level (methods run: r²SCAN) used 7.2 vCPU-minutes.", "A calculation may also rest on runs that weren't added for it."]}}